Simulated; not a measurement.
{"material": "amorphous SiO₂/largely crystalline HfO₂ with an oxide layer of 50% Ge and 50% Tl", "family": "dipole layers between amorphous silica and largely crystalline hafnia", "design": {"dopant": "Tl", "codopant": "Ge", "share": 50}, "added_cations_1e14_per_cm2": {"Ge": 3.63, "Tl": 3.63}, "method": "Learned potentials made this structure. NEP89 quenched the two films, and PET-MAD relaxed them, and then, with every mass set to 25 u, melted the middle of the stack at 5000 K, held it at 3200 K for 4.5 ps, cooled it to 1400 K in 9 ps and then to 100 K, and relaxed it. r²SCAN at 500 eV (PAW, Γ point, dipole correction) then relaxed it for up to 12 steps, towards 0.12 eV/Å. Atoms tagged 0 stayed where the potentials put them, and those tagged 2 moved as one body. The undoped stacks' and crystalline oxides' values were calculated beforehand in the DFT code, with the same PAW files. A threshold shift is the vacuum step of a blank, which is the same stack with a layer of HfO₂, less this stack's.", "check_against_measurements": "This method missed its check: for six elements, differences between mean shifts were 0.32 V off, where 0.25 was allowed and predicting no change gives 0.44. That supports a large change's direction, and not its size. The other quantities are unchecked. No measured shift was compared for Ge. No measured shift was compared for Tl.", "limits": "There is no silicon channel, gate metal or fixed charge, and the layer was put at the interface by hand. The potentials have no explicit long-range electrostatics. PET-MAD's energies favour large dipoles more than r²SCAN's do, so it probably exaggerates differences between layers. The slab's free faces can set its gap. The melt's height is fixed by an assumed volume for each oxide, which the added thickness mostly repeats.", "note": "This is one small glass. Its step scatters from glass to glass by 0.6 to 1.2 V, depending on the layer, so only the mean of many is a prediction. A state's shares are as the DFT code divides it among the atoms, and another division would give other shares.", "zero_of_the_shifts": "The blank only adds HfO₂ to HfO₂, which should shift nothing, yet its vacuum step lies 0.26 ± 0.05 V from that of the stack with no layer, for an unknown cause. So the zero of these shifts is unsure by about that much, and those from the blank were mostly more negative than the measured ones.", "threshold_shift_of_all_cells_V": {"mean": -0.809, "standard_error": 0.084, "cells": 128, "mean_from_the_stack_with_no_layer": -0.544}, "r2SCAN": {"vacuum_step_hafnia_less_silica_eV": -0.053, "slab_gap_eV": 3.27, "highest_filled_state_shares": {"Si": 0.0, "O": 0.96, "Hf": 0.04, "Ge": 0.0, "Tl": 0.0}, "lowest_empty_state_shares": {"Si": 0.01, "O": 0.36, "Hf": 0.09, "Ge": 0.01, "Tl": 0.53}, "threshold_shift_V": -1.88, "largest_force_left_eV_per_angstrom": 0.083, "dopants": {"Ge": {"effective_coordination_number": 4.29, "oxygen_bond_angstrom": 1.788, "share_of_its_oxygens_on_Si": 0.29, "share_of_its_oxygens_on_Hf": 0.59}, "Tl": {"effective_coordination_number": 3.33, "oxygen_bond_angstrom": 2.65, "share_of_its_oxygens_on_Si": 0.27, "share_of_its_oxygens_on_Hf": 0.64}}, "Si_O_Si_bridges": 44, "oxygens_on_one_Si": 8, "O_O_bonds": 0}, "structure_from_the_learned_potentials": {"cell_angstrom": [10.5, 10.5, 29.0], "elements": "Si O O O O Si Si O O O Si O Si O O Si Si O Si Si O O O O O O O Si O O Si O O O O O O O Si O Si Si O O Si O Si O O O O Si O O O O Si O O O Si O O Si O O Si O O Si Si Si O Hf Hf O O O O O O O O Hf O Hf O O O O O Hf O Hf O Hf O O O O O Hf Hf O O Hf Hf O O O O O Hf Hf O O O O Hf Hf O O O O Hf Hf O O O O Hf Hf O O Hf Hf O Hf Hf O O O Hf O Ge O Tl O Tl O O Tl O Ge Ge O O O Ge O Tl O", "tags": "000001011011011100101010101100101100001101100101011011011110000110100100221222121111112221212121122121112212111222111122122112111222222112212211111111111111111111", "positions_angstrom": [[2.89, 8.423, 5.723], [7.888, 6.806, 6.071], [8.286, 2.009, 7.05], [9.665, 8.575, 5.575], [4.387, 8.602, 5.148], [8.968, 2.936, 11.364], [6.776, 9.222, 8.605], [4.175, 3.563, 9.602], [0.573, 5.07, 12.911], [8.072, 8.752, 7.741], [2.706, 5.573, 16.88], [0.197, 5.585, 10.324], [1.938, 3.24, 6.79], [7.282, 0.086, 9.345], [8.676, 6.178, 13.142], [9.142, 5.524, 9.848], [1.843, 8.073, 8.264], [3.144, 2.26, 6.31], [8.338, 7.362, 12.097], [1.388, 6.0, 6.265], [5.901, 2.029, 10.482], [4.971, 0.527, 5.558], [1.75, 8.954, 12.397], [1.742, 9.541, 5.366], [8.452, 6.794, 10.579], [8.966, 5.626, 8.26], [9.318, 8.617, 12.385], [9.582, 4.89, 13.541], [0.643, 9.047, 7.723], [0.4, 2.81, 6.486], [0.528, 1.284, 10.019], [2.182, 4.626, 6.027], [4.209, 8.384, 11.612], [8.471, 4.127, 10.379], [7.006, 9.18, 5.313], [5.868, 2.868, 6.002], [1.496, 6.551, 7.796], [10.315, 5.756, 5.967], [2.628, 8.071, 11.361], [6.143, 8.315, 9.791], [8.16, 8.385, 6.146], [6.892, 0.799, 10.736], [8.151, 1.534, 11.437], [10.125, 0.452, 6.095], [8.85, 5.644, 6.636], [2.146, 1.604, 10.023], [0.329, 9.528, 6.185], [2.183, 8.302, 9.813], [4.987, 1.571, 8.062], [10.441, 2.53, 10.883], [2.355, 6.512, 11.669], [9.874, 1.693, 7.067], [5.248, 8.693, 20.236], [6.163, 10.203, 11.68], [2.157, 7.042, 5.288], [6.768, 7.775, 12.306], [5.779, 8.641, 11.348], [2.169, 4.032, 11.061], [0.16, 10.417, 10.774], [5.635, 9.435, 7.478], [4.702, 1.822, 6.469], [6.578, 3.609, 8.364], [3.113, 8.473, 7.34], [1.302, 5.315, 11.478], [0.027, 0.353, 13.722], [1.97, 3.516, 8.375], [2.627, 3.162, 9.789], [10.328, 1.296, 8.552], [8.047, 4.34, 6.172], [5.443, 2.722, 9.113], [7.188, 3.207, 6.894], [5.518, 9.542, 5.864], [3.468, 2.094, 22.025], [10.468, 0.623, 23.418], [8.55, 7.458, 18.71], [6.964, 2.093, 22.029], [5.213, 4.581, 23.794], [5.219, 7.022, 23.845], [1.735, 0.785, 19.758], [5.22, 9.83, 23.791], [6.753, 1.374, 18.308], [10.434, 3.278, 18.286], [7.866, 3.891, 17.841], [1.665, 2.211, 18.272], [3.589, 6.394, 17.976], [10.359, 4.803, 19.674], [10.465, 4.621, 21.837], [10.462, 7.345, 22.032], [10.473, 9.872, 21.833], [8.786, 0.659, 19.728], [1.721, 9.827, 23.788], [3.431, 10.113, 19.725], [3.465, 4.622, 21.839], [3.153, 5.044, 19.728], [10.466, 2.096, 22.031], [6.967, 10.226, 19.775], [8.689, 8.748, 20.234], [3.466, 7.342, 22.035], [8.714, 4.581, 23.793], [8.826, 1.309, 16.252], [6.97, 7.34, 22.026], [0.13, 9.95, 19.699], [8.213, 5.295, 16.494], [1.494, 5.986, 19.88], [1.72, 1.769, 23.841], [3.469, 0.623, 23.416], [5.197, 7.54, 18.61], [8.712, 7.025, 23.852], [5.353, 3.336, 20.17], [4.816, 2.513, 15.231], [8.613, 3.403, 20.172], [3.472, 9.867, 21.834], [6.966, 5.875, 23.422], [8.714, 3.211, 22.32], [5.202, 3.744, 17.825], [9.866, 5.939, 17.903], [3.668, 1.476, 18.228], [1.832, 3.423, 20.123], [6.965, 0.625, 23.42], [8.716, 8.461, 22.317], [5.145, 5.952, 19.912], [1.714, 4.577, 23.793], [8.72, 9.834, 23.785], [8.575, 5.967, 20.054], [0.107, 0.483, 15.808], [1.716, 8.458, 22.317], [1.5, 6.493, 16.291], [1.795, 8.841, 20.213], [2.383, 4.252, 17.792], [5.214, 1.774, 23.847], [5.215, 3.213, 22.32], [5.219, 8.459, 22.318], [1.71, 7.02, 23.847], [6.967, 9.871, 21.836], [10.461, 5.873, 23.423], [6.916, 4.743, 19.633], [8.842, 7.385, 16.328], [1.717, 3.211, 22.317], [3.463, 5.873, 23.424], [9.532, 4.689, 15.116], [8.714, 1.774, 23.847], [6.967, 4.618, 21.838], [8.797, 2.049, 18.243], [6.958, 8.838, 18.24], [0.176, 9.752, 12.403], [0.1, 0.699, 17.954], [3.796, 10.455, 15.929], [0.499, 9.033, 15.847], [7.382, 9.278, 15.692], [3.688, 5.065, 15.675], [5.181, 0.722, 20.075], [7.121, 1.942, 14.342], [10.351, 8.423, 18.309], [5.209, 2.139, 18.832], [0.149, 7.543, 16.758], [6.901, 6.296, 18.026], [6.536, 4.832, 15.512], [3.951, 9.101, 18.066], [5.093, 3.991, 16.071], [1.665, 1.664, 16.178], [2.607, 2.864, 14.081], [8.96, 3.537, 12.863]]}, "structure_after_r2SCAN": {"cell_angstrom": [10.5, 10.5, 29.0], "elements": "Si O O O O Si Si O O O Si O Si O O Si Si O Si Si O O O O O O O Si O O Si O O O O O O O Si O Si Si O O Si O Si O O O O Si O O O O Si O O O Si O O Si O O Si O O Si Si Si O Hf Hf O O O O O O O O Hf O Hf O O O O O Hf O Hf O Hf O O O O O Hf Hf O O Hf Hf O O O O O Hf Hf O O O O Hf Hf O O O O Hf Hf O O O O Hf Hf O O Hf Hf O Hf Hf O O O Hf O Ge O Tl O Tl O O Tl O Ge Ge O O O Ge O Tl O", "tags": "000001011011011100101010101100101100001101100101011011011110000110100100221222121111112221212121122121112212111222111122122112111222222112212211111111111111111111", "positions_angstrom": [[2.89, 8.423, 5.723], [7.888, 6.806, 6.071], [8.286, 2.009, 7.05], [9.665, 8.575, 5.575], [4.387, 8.602, 5.148], [8.984, 2.846, 11.338], [6.776, 9.222, 8.605], [4.174, 3.545, 9.599], [0.556, 4.99, 12.894], [8.072, 8.752, 7.741], [2.715, 5.128, 16.863], [0.205, 5.515, 10.309], [1.938, 3.24, 6.79], [7.26, 0.088, 9.331], [8.675, 6.106, 13.193], [9.151, 5.431, 9.838], [1.843, 8.073, 8.264], [3.144, 2.26, 6.31], [8.338, 7.251, 12.106], [1.388, 6.0, 6.265], [5.912, 2.018, 10.484], [4.971, 0.527, 5.558], [1.782, 8.874, 12.38], [1.742, 9.541, 5.366], [8.405, 6.634, 10.608], [8.966, 5.626, 8.26], [9.349, 8.497, 12.28], [9.571, 4.787, 13.537], [0.643, 9.047, 7.723], [0.4, 2.81, 6.486], [0.549, 1.22, 10.011], [2.182, 4.626, 6.027], [4.23, 8.277, 11.57], [8.525, 3.988, 10.28], [7.006, 9.18, 5.313], [5.868, 2.868, 6.002], [1.496, 6.551, 7.796], [10.315, 5.756, 5.967], [2.646, 7.987, 11.345], [6.178, 8.279, 9.775], [8.16, 8.385, 6.146], [6.876, 0.764, 10.739], [8.167, 1.445, 11.415], [10.125, 0.452, 6.095], [8.85, 5.644, 6.636], [2.163, 1.554, 9.97], [0.329, 9.528, 6.185], [2.191, 8.268, 9.808], [4.987, 1.571, 8.062], [10.476, 2.428, 10.931], [2.354, 6.434, 11.636], [9.874, 1.693, 7.067], [5.268, 8.204, 20.213], [6.13, 10.154, 11.65], [2.157, 7.042, 5.288], [6.782, 7.724, 12.298], [5.795, 8.577, 11.333], [2.167, 3.953, 11.066], [0.199, 10.331, 10.733], [5.635, 9.435, 7.478], [4.702, 1.822, 6.469], [6.578, 3.609, 8.364], [3.113, 8.473, 7.34], [1.297, 5.236, 11.477], [0.026, 0.15, 13.721], [1.97, 3.516, 8.375], [2.63, 3.12, 9.779], [10.328, 1.296, 8.552], [8.047, 4.34, 6.172], [5.45, 2.716, 9.119], [7.188, 3.207, 6.894], [5.518, 9.542, 5.864], [3.489, 1.589, 22.001], [10.488, 0.119, 23.394], [8.58, 6.996, 18.701], [6.984, 1.589, 22.005], [5.233, 4.076, 23.771], [5.239, 6.518, 23.822], [1.763, 0.304, 19.728], [5.24, 9.326, 23.767], [6.779, 0.908, 18.294], [10.46, 2.815, 18.283], [7.895, 3.424, 17.81], [1.692, 1.748, 18.254], [3.615, 5.921, 17.96], [10.379, 4.344, 19.657], [10.485, 4.117, 21.814], [10.483, 6.84, 22.008], [10.493, 9.368, 21.81], [8.811, 0.177, 19.711], [1.741, 9.323, 23.765], [3.452, 9.625, 19.706], [3.486, 4.118, 21.815], [3.187, 4.56, 19.714], [10.486, 1.592, 22.008], [6.988, 9.756, 19.769], [8.711, 8.272, 20.214], [3.486, 6.838, 22.011], [8.734, 4.076, 23.769], [8.837, 0.86, 16.242], [6.99, 6.836, 22.002], [0.165, 9.475, 19.682], [8.207, 4.866, 16.509], [1.526, 5.496, 19.882], [1.74, 1.265, 23.817], [3.489, 0.119, 23.392], [5.224, 7.071, 18.588], [8.732, 6.521, 23.828], [5.37, 2.858, 20.143], [4.836, 2.08, 15.173], [8.624, 2.909, 20.139], [3.492, 9.363, 21.81], [6.987, 5.37, 23.398], [8.735, 2.706, 22.296], [5.219, 3.265, 17.794], [9.884, 5.48, 17.888], [3.697, 1.01, 18.184], [1.89, 2.931, 20.088], [6.985, 0.121, 23.396], [8.736, 7.956, 22.293], [5.179, 5.471, 19.889], [1.734, 4.073, 23.77], [8.74, 9.329, 23.761], [8.593, 5.487, 20.031], [0.124, 0.06, 15.81], [1.736, 7.954, 22.293], [1.522, 6.071, 16.277], [1.817, 8.357, 20.181], [2.387, 3.798, 17.758], [5.234, 1.27, 23.824], [5.235, 2.708, 22.296], [5.239, 7.954, 22.294], [1.73, 6.515, 23.823], [6.987, 9.366, 21.813], [10.482, 5.369, 23.399], [6.937, 4.268, 19.617], [8.834, 6.961, 16.34], [1.737, 2.707, 22.294], [3.483, 5.368, 23.401], [9.566, 4.46, 15.085], [8.734, 1.269, 23.823], [6.987, 4.114, 21.814], [8.822, 1.589, 18.256], [6.982, 8.38, 18.222], [0.194, 9.632, 12.353], [0.124, 0.251, 17.933], [3.899, 10.121, 15.945], [0.449, 8.599, 15.776], [7.365, 8.882, 15.728], [3.697, 4.618, 15.652], [5.196, 0.243, 20.051], [7.222, 1.62, 14.358], [10.375, 7.976, 18.272], [5.232, 1.662, 18.81], [0.146, 7.11, 16.712], [6.928, 5.83, 18.007], [6.552, 4.375, 15.491], [3.992, 8.629, 18.042], [5.102, 3.542, 16.048], [1.694, 1.228, 16.155], [2.575, 2.501, 14.098], [8.908, 3.486, 12.806]]}, "run_times": ["melt and quench of 2 cells with the learned potential PET-MAD, 64 runs (162 atoms): 2,270 to 5,699 s each on 4 vCPUs (AMD EPYC, Intel Xeon).", "r²SCAN relaxation, 128 runs (162 atoms): 89 to 699 s each on 16 vCPUs (AMD EPYC, Intel Xeon).", "HSE06 single point, 4 runs (162 atoms): 408 to 1,136 s each on 16 vCPUs (AMD EPYC, Intel Xeon)."]}